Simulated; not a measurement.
{"formula": "C13H8Br2ClNO", "space_group": "P-1", "property": "Bader charges", "method": {"name": "r²SCAN+rVV10, with Bader's analysis of the density", "program": "our DFT code", "known_error": "In our tests on over 100 crystals, our DFT code's and VASP's mean charges of an element differed by 0.01 e in the median, and by about 0.3 e at most, in perchlorates, where our DFT code's match a calculation with all the electrons."}, "notes": ["Sites are numbered by element in the order of the structure's list, and are given only where an element's atoms differ by 0.05 e or more.", "A Bader charge is not an oxidation state: in a salt it's usually smaller, and in an alloy it also counts how the atoms share the space.", "Our own script averages the atoms' charges, and gives any maximum of the density on a bond between two like atoms of a non-metal or metalloid to those atoms.", "The remaining notes are on the crystal's structure and ground state.", "In a crystal of molecules, the gap in r²SCAN+rVV10 was typically 35 to 45% narrower than by G₀W₀ in our tests."], "values": {"mean_charges_e": {"C": 0.13, "H": 0.15, "O": -1.21, "N": -1.34, "Br": -0.06, "Cl": -0.26}, "charges_of_unlike_sites_e": {"C1": 0.02, "C2": -0.02, "C3": 0.42, "C4": -0.02, "C5": -0.12, "C6": 0.01, "C7": 0.68, "C8": 0.68, "C9": 0.02, "C10": -0.08, "C11": 0.07, "C12": 0.06, "C13": 0.03, "H1": 0.07, "H2": 0.06, "H3": 0.06, "H4": 0.63, "H5": 0.12, "H6": 0.07, "H7": 0.1, "H8": 0.07}, "mean_basin_volumes_Å3": {"C": 9.7, "H": 5.9, "O": 16.6, "N": 13.9, "Br": 36.6, "Cl": 30.8}}, "structure": {"cell": {"a": 7.776, "b": 8.374, "c": 10.878, "alpha": 86.63, "beta": 74.21, "gamma": 65.13}, "sites": [["C", "2i", 0.0132, 0.1038, 0.159], ["C", "2i", 0.0363, 0.6615, 0.6509], ["C", "2i", 0.0728, 0.1577, 0.356], ["C", "2i", 0.0959, 0.0409, 0.2594], ["C", "2i", 0.0928, 0.7157, 0.8461], ["C", "2i", 0.1182, 0.5969, 0.7517], ["C", "2i", 0.2748, 0.9467, 0.4694], ["C", "2i", 0.318, 0.0329, 0.6691], ["C", "2i", 0.3581, 0.9007, 0.5764], ["C", "2i", 0.4103, 0.9826, 0.7681], ["C", "2i", 0.4374, 0.3196, 0.3104], ["C", "2i", 0.4708, 0.1917, 0.2195], ["C", "2i", 0.4824, 0.725, 0.5873], ["H", "2i", 0.0324, 0.0113, 0.0856], ["H", "2i", 0.0542, 0.5709, 0.5763], ["H", "2i", 0.1773, 0.8999, 0.2613], ["H", "2i", 0.1527, 0.2023, 0.5818], ["H", "2i", 0.198, 0.4564, 0.7568], ["H", "2i", 0.3218, 0.8401, 0.3974], ["H", "2i", 0.4025, 0.2279, 0.1416], ["H", "2i", 0.514, 0.6257, 0.5148], ["O", "2i", 0.1997, 0.2001, 0.6616], ["N", "2i", 0.1529, 0.1067, 0.46], ["Br", "2i", 0.203, 0.632, 0.9857], ["Br", "2i", 0.3731, 0.1628, 0.8825], ["Cl", "2i", 0.2897, 0.5387, 0.2941]], "relaxed_in": "r²SCAN+rVV10", "starting_structure": "a measured one from the Crystallography Open Database"}, "ground_state": {"method": "r²SCAN+rVV10", "program": "our DFT code", "energy_above_hull_meV_per_atom": 295, "magnetic_order": "none"}, "run_times": {"this_property": ["Our DFT code, r²SCAN+rVV10 single point with Bader charges (52 atoms, 75 k-points): 20 s on 16 vCPUs (AMD EPYC)."]}}